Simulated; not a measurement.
{"formula": "Bi", "space_group": "Cmcm", "property": "Bader charges", "method": {"name": "r²SCAN+rVV10, with Bader's analysis of the density", "program": "our DFT code", "known_error": "In our tests on over 100 crystals, our DFT code's and VASP's mean charges of an element differed by 0.01 e in the median, and by about 0.3 e at most, in perchlorates, where our DFT code's match a calculation with all the electrons."}, "notes": ["A Bader charge is not an oxidation state: in a salt it's usually smaller, and in an alloy it also counts how the atoms share the space.", "Our own script averages the atoms' charges, and gives any maximum of the density on a bond between two like atoms of a non-metal or metalloid to those atoms.", "Electrons between the atoms, as in an electride, count as an atom's unless the density has a maximum there.", "The values leave out spin–orbit coupling."], "caution": "The crystal's structure or ground state is in some doubt; see the notes after the results.", "values": {"mean_charges_e": {"Bi": 0.0}, "mean_basin_volumes_Å3": {"Bi": 33.7}}, "structure": {"cell": {"a": 4.546, "b": 12.866, "c": 4.603}, "sites": [["Bi", "4c", 0, 0.1166, 0.25], ["Bi", "4c", 0, 0.354, 0.25]], "relaxed_in": "r²SCAN+rVV10", "starting_structure": "a calculated one from the Open Quantum Materials Database"}, "ground_state": {"method": "r²SCAN+rVV10", "program": "our DFT code", "energy_above_hull_meV_per_atom": 75, "magnetic_order": "none"}, "notes_on_the_results": {"notes": ["The remaining notes are on the crystal's structure and ground state.", "Another structure of this formula, a measured one (COD 9009658) in space group R-3m, lies 75 meV per atom below the crystal.", "Spin–orbit coupling takes the ground state's density of states at the Fermi level from 0.37 to 0.45 per eV per atom."]}, "run_times": {"this_property": ["Our DFT code, r²SCAN+rVV10 single point with Bader charges (4 atoms, 1,728 k-points): 12 s on 16 vCPUs (Intel Xeon)."]}}